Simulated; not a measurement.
{"formula": "CdIn2GeN4", "space_group": "I-42m", "property": "large polarons", "method": {"name": "r²SCAN, by Fröhlich's model and Feynman's solution of it, from the band masses, the Born charges and the vibrations at Γ", "program": "dft", "known_error": "In our tests on six simple semiconductors and halides, the electrons' coupling lay within 20% of the value that follows from measurements in five (listed by Devreese, arXiv:cond-mat/0004497) and was half of it in CuCl (whose measured phonon we took from memory), and holes, edges of d or f bands and compounds of Pb, Bi or Po weren't tested."}, "notes": ["Spin–orbit coupling is left out. Where an edge is made of the levels of In, other than s levels, it can change that carrier's mass severalfold, and the other values change with the mass.", "Masses are in electron masses, at the polar phonons' energy from each band edge, and α is the Fröhlich coupling. The model leaves out short-range forces, which can trap a carrier whatever its α.", "Here k is in the reciprocal vectors of the cell that is given."], "caution": "Some of these results are doubtful; see the notes after them.", "structure": {"cell": {"a": 4.97, "c": 9.271}, "sites": [["Cd", "2a", 0, 0, 0], ["In", "4d", 0, 0.5, 0.25], ["Ge", "2b", 0, 0, 0.5], ["N", "8i", 0.2158, 0.2158, 0.3821]], "relaxed_in": "r²SCAN", "starting_structure": "a calculated one from the Alexandria database"}, "values": {"electron_frohlich_coupling": 0.203, "electron_polaron_binding_meV": 14, "electron_polaron_mass_m_e": 0.081, "hole_frohlich_coupling": 0.706, "hole_polaron_binding_meV": 50, "hole_polaron_mass_m_e": null, "mean_longitudinal_polar_phonon_meV": 69}, "ground_state": {"method": "r²SCAN", "program": "dft", "energy_above_hull_meV_per_atom": 13, "magnetic_order": "none"}, "notes_on_the_results": {"notes": ["ε∞ is 7.73 and ε₀ is 13.2, and 1/ε∞ − 1/ε₀, as a mean over directions, is 0.0534. The longitudinal polar modes that screen most lie between 35 and 88 meV.", "Electrons, at Γ: the conductivity mass is 0.079, and α uses ⟨√m⟩² = 0.071. Summed over the polar modes, α is 0.20, and with a mean phonon of 69 meV the length √(ħ/2mω) is 27.8 Å. The polaron is bound by 14.1 meV, and its mass is 0.081.", "Holes, at Γ: the conductivity mass is 0.84, and α uses ⟨√m⟩² = 0.87. Summed over the polar modes, α is 0.71, and with a mean phonon of 70 meV the length √(ħ/2mω) is 7.9 Å. The polaron is bound by 49.7 meV, and its mass is 0.95. By direction and band, the masses run from about 0.064 to 2.5 or more, so one mass stands for them only roughly. The band is no ellipsoid, and by a rough estimate its warping could change the polaron's mass by a tenth to a fifth. Another valley at a point near k = (0.57, 0, 0), 0.08 eV further from the gap, is left out. By another interpolation of the bands, summed over the whole zone with any other valleys, the conductivity mass is about 0.99 instead, so the polaron's mass counts as no value.", "Each band within 0.12 eV of an edge is calculated out to 0.4 Å⁻¹ from it, and interpolated smoothly between the calculated directions. The conductivity mass is from the carriers' mean squared speed in those bands, by Boltzmann's weights. Their kT is set to two fifths of the phonons' energy, so that a parabolic band's current would be carried at that energy.", "For the coupling and the range of masses, a band is taken as a parabola in each direction, which understates α and the polaron's mass where it flattens further out. Where it doesn't reach the phonons' energy, the parabola is fitted where it comes nearest to that, and is rough. In the coupling, a split-off band counts by its Boltzmann factor at 300 K, or is left out if it's over 0.04 eV away and flat in some direction. A polaron's mass is the conductivity mass times the factor that Feynman's whole solution gives for the ellipsoid that best fits its band.", "With so narrow a calculated gap, ε∞ and a light band's mass can be far off, and the polarons' values with them.", "The remaining notes are on the crystal's structure and ground state.", "In r²SCAN, a gap as narrow as this crystal's is often half the real one, or less."]}, "run_times": {"this_property": ["r²SCAN DFPT Γ-point phonons, permittivity and Born charges with their ground state (8 atoms, 400 k-points, further k-points of its own for the field's response): 52 s on 16 vCPUs (AMD EPYC).", "r²SCAN single point with band energies, 5 runs (8 atoms, 200 k-points): from 7 s (bands at 8 k-points) to 21 s (bands at 169 k-points) on 4 vCPUs, summing to 59 s.", "Together these used 18 vCPU-minutes."]}}